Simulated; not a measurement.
{"formula": "Bi4MnS7", "space_group": "C2/m", "property": "Raman spectrum", "method": {"name": "harmonic modes at Γ, from force constants by displacements in r²SCAN, and Raman tensors by perturbation theory in PBEsol, with Placzek's formula for a powder's areas at 532 nm and 300 K, off resonance", "program": "The DFT code, with our own scripts for the modes, their symmetries and their areas", "known_error": "In our tests on 11 magnets with a gap, ten of them with a U, half of 62 measured Raman lines were met within 1.2%, and nine in ten within 3.8%."}, "notes": ["Strongest means of largest area. Widths aren't calculated, and a narrow line may stand taller.", "At third order the DFT code takes a magnet only in a GGA without a U, whose gap is usually far too narrow, and the response may then be several times too large.", "Only a few kinds of bond are examined in naming a mode's motion, so it may also stretch others.", "The magnetic order has less symmetry than the atoms, and the modes are averaged over its domains, so any splitting that it causes is left out.", "Scattering by magnons is left out.", "The vibrations are calculated without spin–orbit coupling, which can shift them with such heavy atoms.", "The remaining notes are on the crystal's structure and ground state.", "A non-collinear magnetic order, of which none was calculated, may be lower.", "The ground state's two gaps alone don't show whether spin–orbit coupling has inverted the bands.", "Without spin–orbit coupling, the gap in r²SCAN of a compound of Pb, Bi or Po can be far wider than the real one, as it is in PbTe and Bi₂Te₃.", "With spin–orbit coupling a gap in r²SCAN is usually too narrow, unless the bands are inverted, so it needn't be nearer the real one than the gap without.", "r²SCAN can choose the wrong magnetic order, or give one to a crystal that really has none."], "caution": "Some of these results are doubtful; see the notes after them.", "values": {"lines_allowed_by_symmetry": 15, "strongest_line_cm-1": null, "strongest_line_percent_of_area": null, "strongest_line_efficiency_1e-9_per_cm_per_sr": null, "total_efficiency_1e-9_per_cm_per_sr": null, "lines": [{"frequency_cm-1": 29, "symmetry": "Bg", "area_percent_of_strongest": null, "kinetic_energy_and_motion": "Bi 97%"}, {"frequency_cm-1": 58, "symmetry": "Ag", "area_percent_of_strongest": null, "kinetic_energy_and_motion": "Bi 95%"}, {"frequency_cm-1": 62, "symmetry": "Bg", "area_percent_of_strongest": null, "kinetic_energy_and_motion": "Bi 99%"}, {"frequency_cm-1": 80, "symmetry": "Ag", "area_percent_of_strongest": null, "kinetic_energy_and_motion": "Bi 90%"}, {"frequency_cm-1": 83, "symmetry": "Ag", "area_percent_of_strongest": null, "kinetic_energy_and_motion": "Bi 93%"}, {"frequency_cm-1": 117, "symmetry": "Ag", "area_percent_of_strongest": null, "kinetic_energy_and_motion": "Bi 94%"}, {"frequency_cm-1": 165, "symmetry": "Bg", "area_percent_of_strongest": null, "kinetic_energy_and_motion": "S 100%"}, {"frequency_cm-1": 170, "symmetry": "Ag", "area_percent_of_strongest": null, "kinetic_energy_and_motion": "S 95%"}, {"frequency_cm-1": 190, "symmetry": "Bg", "area_percent_of_strongest": null, "kinetic_energy_and_motion": "S 99%; stretches Bi–S"}, {"frequency_cm-1": 192, "symmetry": "Ag", "area_percent_of_strongest": null, "kinetic_energy_and_motion": "S 95%; stretches Bi–S"}, {"frequency_cm-1": 208, "symmetry": "Bg", "area_percent_of_strongest": null, "kinetic_energy_and_motion": "S 97%; stretches Bi–S"}, {"frequency_cm-1": 237, "symmetry": "Ag", "area_percent_of_strongest": null, "kinetic_energy_and_motion": "S 93%; stretches Bi–S"}, {"frequency_cm-1": 256, "symmetry": "Ag", "area_percent_of_strongest": null, "kinetic_energy_and_motion": "S 98%"}, {"frequency_cm-1": 270, "symmetry": "Ag", "area_percent_of_strongest": null, "kinetic_energy_and_motion": "S 95%; stretches Bi–S"}, {"frequency_cm-1": 281, "symmetry": "Ag", "area_percent_of_strongest": null, "kinetic_energy_and_motion": "S 96%; stretches Bi–S"}], "optical_modes_by_where_symmetry_allows_them": {"Raman": "10Ag + 5Bg", "infrared": "6Au + 12Bu"}, "mean_electronic_permittivity_in_PBEsol": null}, "structure": {"cell": {"a": 12.923, "b": 3.978, "c": 11.99, "beta": 104.75}, "sites": [["Bi", "4i", 0.1204, 0, 0.4257], ["Bi", "4i", 0.3198, 0, 0.1595], ["Mn", "2a", 0, 0, 0], ["S", "2d", 0, 0.5, 0.5], ["S", "4i", 0.0317, 0, 0.8051], ["S", "4i", 0.2566, 0, 0.6403], ["S", "4i", 0.3516, 0, 0.9524]], "relaxed_in": "r²SCAN", "starting_structure": "a measured one from the Crystallography Open Database"}, "ground_state": {"method": "r²SCAN", "program": "dft", "energy_above_hull_meV_per_atom": 7, "magnetic_order": "antiferromagnetic"}, "notes_on_the_results": {"notes": ["The program's own bound on the numerical error of the Raman tensors, in PBEsol, stayed over a quarter of their largest entry on the meshes that were tried. So the lines' areas, the permittivity and any longitudinal frequency are unsettled, and nothing that rests on them counts as a value.", "Its lines under 50 cm⁻¹ aren't counted among the strongest, in the shares or in the efficiencies. They lie close to the laser's own line, and their areas go nearly as the inverse square of an unsure frequency. As calculated, and in percent of the strongest line above 50 cm⁻¹, the area is 54 at 29 cm⁻¹.", "By the unsettled areas, the line of largest area above 50 cm⁻¹, at 270 cm⁻¹ and of symmetry Ag, has an efficiency of 20513 × 10⁻⁹ per cm and steradian, and 22% of the area of all the lines above 50 cm⁻¹. Together, they have 92022 × 10⁻⁹ per cm and steradian.", "The line at 237 cm⁻¹ is 89% as strong as the strongest, so a small error could make them change places.", "In the vibration at 270 cm⁻¹, with the largest move of an atom taken as 0.1 Å, the first-order changes of length include +0.03 to +0.07 Å for Mn–S (2.47 to 2.72 Å long, and changing most at 2.47) and −0.10 to +0.03 Å for Bi–S (2.62 to 3.02 Å long, and changing most at 2.62).", "For the three strongest lines above 50 cm⁻¹ by the unsettled areas, the sites with at least 15% of the kinetic energy are: S4 (46%) and S2 (38%) in the Ag line at 270 cm⁻¹; S3 (70%) and S2 (23%) in the Ag line at 237 cm⁻¹; Bi2 (71%) and Bi1 (25%) in the Ag line at 58 cm⁻¹. An element's sites are numbered in the structure's order.", "The Raman tensors hadn't settled with the k-points and the real-space grids. The DFT code bounds their error by 137% of the largest entry, and a strength goes as their square.", "With a least direct gap of only 0.65 eV in PBEsol, the Raman strengths are rough, and in our test a gap of 1.2 eV gave ZnO the wrong strongest line. They grow fast as a gap narrows, so any error in the gap shows in them, and a laser of 2.33 eV that is near the real gap, or above it, gives other strengths, by resonance.", "A separate calculation of its harmonic spectrum, by frozen waves, found no imaginary mode at its own wavevectors."]}, "run_times": {"this_property": ["r²SCAN finite-difference Γ-point phonons with their ground state, 2 runs (24 atoms, spin-polarised): 56 min (40 k-points) and 2.7 h (168 k-points) on 16 vCPUs.", "PBEsol single point, 2 runs (24 atoms, spin-polarised): 7 s (18 k-points) and 20 s (80 k-points) on 16 vCPUs (AMD EPYC).", "PBEsol DFPT Raman tensors and χ⁽²⁾ with their ground state (24 atoms, 24 k-points, 144-point k-mesh for the field's response in a reduced basis, spin-polarised): 1.8 h on 32 vCPUs (AMD EPYC).", "PBEsol DFPT Raman tensors and χ⁽²⁾ with their ground state, stopped by an error (24 atoms, 60 k-points, spin-polarised): 15 min on 16 vCPUs (AMD EPYC).", "PBEsol single point with band energies, 3 runs (24 atoms, 80 k-points, spin-polarised): from 27 s (bands at 15 k-points) to 81 s (bands at 129 k-points) on 16 vCPUs (AMD EPYC), summing to 2.5 min.", "Together these used 121 vCPU-hours."]}}